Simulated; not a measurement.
{"material": "amorphous SiO₂/largely crystalline HfO₂ with an oxide layer of 50% B and 50% Zr", "family": "dipole layers between amorphous silica and largely crystalline hafnia", "design": {"dopant": "B", "codopant": "Zr", "share": 50}, "added_cations_1e14_per_cm2": {"B": 3.63, "Zr": 3.63}, "method": "Learned potentials made this structure. NEP89 quenched the two films, and PET-MAD relaxed them, and then, with every mass set to 25 u, melted the middle of the stack at 5000 K, held it at 3200 K for 4.5 ps, cooled it to 1400 K in 9 ps and then to 100 K, and relaxed it. r²SCAN at 500 eV (PAW, Γ point, dipole correction) then relaxed it for up to 12 steps, towards 0.12 eV/Å. Atoms tagged 0 stayed where the potentials put them, and those tagged 2 moved as one body. The undoped stacks' and crystalline oxides' values were calculated beforehand in the DFT code, with the same PAW files. A threshold shift is the vacuum step of a blank, which is the same stack with a layer of HfO₂, less this stack's.", "check_against_measurements": "This method missed its check: for six elements, differences between mean shifts were 0.32 V off, where 0.25 was allowed and predicting no change gives 0.44. That supports a large change's direction, and not its size. The other quantities are unchecked. No measured shift was compared for B. No measured shift was compared for Zr.", "limits": "There is no silicon channel, gate metal or fixed charge, and the layer was put at the interface by hand. The potentials have no explicit long-range electrostatics. PET-MAD's energies favour large dipoles more than r²SCAN's do, so it probably exaggerates differences between layers. The slab's free faces can set its gap. The melt's height is fixed by an assumed volume for each oxide, which the added thickness mostly repeats.", "note": "This is one small glass. Its step scatters from glass to glass by 0.6 to 1.2 V, depending on the layer, so only the mean of many is a prediction. A state's shares are as the DFT code divides it among the atoms, and another division would give other shares.", "zero_of_the_shifts": "The blank only adds HfO₂ to HfO₂, which should shift nothing, yet its vacuum step lies 0.26 ± 0.05 V from that of the stack with no layer, for an unknown cause. So the zero of these shifts is unsure by about that much, and those from the blank were mostly more negative than the measured ones. This layer's mean shift is negative from the blank and positive from the stack with no layer, so the calculation doesn't show which way it moves a threshold.", "threshold_shift_of_all_cells_V": {"mean": -0.126, "standard_error": 0.064, "cells": 127, "mean_from_the_stack_with_no_layer": 0.138}, "r2SCAN": {"vacuum_step_hafnia_less_silica_eV": -2.553, "slab_gap_eV": 3.58, "highest_filled_state_shares": {"O": 0.95, "Si": 0.01, "Hf": 0.01, "Zr": 0.01, "B": 0.01}, "lowest_empty_state_shares": {"O": 0.5, "Si": 0.0, "Hf": 0.49, "Zr": 0.01, "B": 0.0}, "threshold_shift_V": 1.462, "largest_force_left_eV_per_angstrom": 0.098, "dopants": {"B": {"effective_coordination_number": 2.95, "oxygen_bond_angstrom": 1.373, "share_of_its_oxygens_on_Si": 0.33, "share_of_its_oxygens_on_Hf": 0.5}, "Zr": {"effective_coordination_number": 5.21, "oxygen_bond_angstrom": 2.082, "share_of_its_oxygens_on_Si": 0.21, "share_of_its_oxygens_on_Hf": 0.68}}, "Si_O_Si_bridges": 43, "oxygens_on_one_Si": 10, "O_O_bonds": 0}, "structure_from_the_learned_potentials": {"cell_angstrom": [10.5, 10.5, 29.0], "elements": "O O O Si O O Si Si O O O O O O Si O O Si Si O O O Si O O Si Si Si Si O O O Si Si O O O O O O O O O Si O Si O O O O O O Si Si Si O Si O Si O Si O O Si O Si Si O O O O O O O Hf Hf O O O Hf O O O Hf O Hf Hf O O O O Hf O Hf O O Hf O Hf O Hf O O Hf O Hf O O O O O O Hf O O O O Hf Hf Hf O O O O O Hf O Hf O O O Hf Hf Hf O O Hf O Hf O O O O O O Zr Zr Zr O O O O B B O O O O O O O Zr O B O B", "tags": "0101010001001100011110011111000000101000011100110011001110000000111100112121111221111222211111112111122221221222211122112221111212112112212211211111111111111111111111", "positions_angstrom": [[1.491, 1.993, 8.785], [1.812, 4.242, 10.146], [9.067, 2.102, 5.279], [5.91, 9.632, 10.778], [9.126, 8.83, 7.437], [2.528, 5.852, 12.037], [10.117, 4.784, 8.161], [3.852, 3.66, 6.448], [1.049, 8.034, 7.504], [5.292, 8.308, 10.102], [8.272, 7.332, 5.436], [5.706, 0.946, 8.006], [7.645, 2.198, 9.605], [0.389, 10.088, 9.084], [5.2, 6.271, 7.063], [8.322, 10.027, 5.242], [3.523, 3.583, 8.008], [0.856, 0.935, 9.858], [1.551, 4.586, 11.728], [0.073, 5.07, 12.187], [9.192, 9.345, 11.728], [2.605, 4.09, 5.536], [10.39, 8.672, 8.439], [2.025, 0.619, 10.989], [8.977, 6.75, 11.787], [8.936, 2.882, 10.381], [8.086, 9.583, 12.91], [8.776, 7.079, 14.783], [1.323, 4.971, 5.91], [8.034, 4.657, 5.633], [4.728, 7.453, 6.057], [4.507, 6.543, 8.51], [7.152, 0.854, 8.757], [3.943, 8.838, 6.353], [2.74, 7.739, 10.14], [4.949, 4.838, 6.358], [9.599, 4.282, 9.68], [9.481, 3.463, 7.457], [6.614, 1.457, 5.56], [8.233, 0.871, 7.538], [0.058, 4.29, 5.171], [7.095, 10.117, 9.765], [1.794, 3.307, 12.654], [4.018, 7.922, 9.18], [1.112, 4.947, 7.538], [1.286, 8.006, 5.891], [10.087, 1.716, 10.483], [3.684, 2.482, 10.314], [4.82, 10.1, 5.926], [6.773, 6.34, 7.324], [8.495, 3.165, 11.937], [10.014, 7.738, 9.678], [9.26, 3.594, 5.84], [5.319, 1.043, 6.416], [2.619, 3.109, 9.266], [3.383, 8.178, 12.727], [3.546, 1.201, 11.29], [9.29, 6.03, 7.521], [9.034, 8.709, 5.812], [0.013, 8.662, 5.163], [8.076, 6.075, 6.44], [2.578, 8.879, 5.502], [1.52, 6.485, 5.413], [8.101, 0.973, 5.915], [6.595, 9.452, 12.233], [2.397, 7.436, 11.688], [9.899, 7.969, 11.269], [0.869, 7.911, 11.943], [3.565, 8.89, 7.932], [4.25, 2.17, 6.02], [4.672, 0.149, 10.813], [8.32, 0.536, 13.582], [6.868, 5.334, 23.131], [2.178, 9.132, 15.542], [4.156, 5.571, 23.231], [4.453, 8.634, 19.705], [4.873, 0.692, 14.804], [0.366, 10.267, 19.829], [6.257, 4.017, 19.691], [4.273, 1.668, 23.27], [8.18, 0.219, 23.273], [2.739, 5.994, 17.825], [8.402, 2.92, 18.379], [9.559, 8.656, 19.45], [2.682, 0.74, 16.473], [6.938, 7.261, 22.444], [1.374, 3.527, 21.662], [5.234, 7.284, 23.664], [10.454, 3.451, 23.25], [3.542, 9.551, 18.197], [5.377, 7.096, 18.791], [1.734, 2.656, 14.494], [6.425, 9.387, 17.548], [3.648, 4.883, 16.201], [8.257, 1.367, 20.909], [10.138, 5.38, 17.475], [9.53, 9.041, 23.066], [8.394, 10.253, 18.69], [4.142, 5.436, 19.309], [8.495, 7.139, 18.794], [9.615, 1.585, 19.368], [7.996, 8.019, 23.837], [8.283, 6.144, 21.3], [9.146, 5.071, 22.824], [5.663, 1.918, 21.837], [2.067, 3.046, 18.462], [2.687, 2.078, 22.188], [4.866, 5.358, 21.416], [0.28, 1.827, 21.153], [2.302, 4.984, 22.668], [2.951, 10.46, 23.43], [8.455, 8.975, 21.355], [6.358, 3.84, 21.682], [0.545, 8.597, 17.868], [3.342, 9.644, 21.119], [2.34, 1.295, 19.321], [10.229, 6.731, 23.31], [4.146, 8.898, 22.9], [1.632, 10.35, 18.084], [4.789, 0.067, 16.65], [4.603, 3.618, 23.745], [5.464, 10.479, 23.39], [7.991, 3.258, 22.729], [6.206, 10.26, 19.707], [3.254, 7.103, 20.301], [9.548, 5.59, 19.484], [0.144, 3.499, 19.22], [9.357, 1.763, 22.607], [4.785, 6.312, 15.241], [0.178, 0.313, 23.218], [3.908, 3.659, 17.969], [6.517, 3.341, 17.665], [6.8, 0.078, 21.764], [0.935, 6.833, 16.85], [2.23, 6.305, 15.35], [2.849, 7.311, 23.126], [1.66, 0.182, 21.697], [8.961, 5.702, 13.866], [1.266, 6.788, 21.919], [5.771, 8.732, 21.497], [5.602, 5.142, 17.21], [10.5, 5.037, 21.303], [0.808, 8.757, 22.033], [2.566, 4.199, 20.103], [3.514, 3.422, 14.948], [3.476, 7.776, 14.65], [9.801, 3.335, 16.716], [8.093, 2.489, 13.788], [6.12, 2.291, 13.579], [1.644, 0.675, 14.344], [1.465, 3.579, 16.528], [8.229, 8.384, 13.99], [9.507, 5.784, 12.596], [4.993, 1.54, 13.737], [3.927, 1.54, 12.826], [10.212, 7.373, 15.428], [7.833, 3.299, 15.94], [5.762, 1.585, 17.431], [10.123, 2.829, 14.779], [4.909, 8.682, 15.778], [0.298, 7.05, 19.999], [6.016, 7.193, 16.753], [7.709, 6.773, 15.949], [2.155, 10.489, 15.355], [0.164, 1.406, 17.579], [7.01, 10.013, 18.625]]}, "structure_after_r2SCAN": {"cell_angstrom": [10.5, 10.5, 29.0], "elements": "O O O Si O O Si Si O O O O O O Si O O Si Si O O O Si O O Si Si Si Si O O O Si Si O O O O O O O O O Si O Si O O O O O O Si Si Si O Si O Si O Si O O Si O Si Si O O O O O O O Hf Hf O O O Hf O O O Hf O Hf Hf O O O O Hf O Hf O O Hf O Hf O Hf O O Hf O Hf O O O O O O Hf O O O O Hf Hf Hf O O O O O Hf O Hf O O O Hf Hf Hf O O Hf O Hf O O O O O O Zr Zr Zr O O O O B B O O O O O O O Zr O B O B", "tags": "0101010001001100011110011111000000101000011100110011001110000000111100112121111221111222211111112111122221221222211122112221111212112112212211211111111111111111111111", "positions_angstrom": [[1.491, 1.993, 8.785], [1.829, 4.272, 10.112], [9.067, 2.102, 5.279], [5.903, 9.615, 10.748], [9.126, 8.83, 7.437], [2.501, 5.83, 12.069], [10.117, 4.784, 8.161], [3.852, 3.66, 6.448], [1.049, 8.034, 7.504], [5.23, 8.31, 10.106], [8.272, 7.332, 5.436], [5.706, 0.946, 8.006], [7.633, 2.196, 9.594], [0.362, 10.091, 9.07], [5.2, 6.271, 7.063], [8.322, 10.027, 5.242], [3.523, 3.583, 8.008], [0.838, 0.929, 9.833], [1.534, 4.557, 11.694], [0.052, 5.016, 12.124], [9.154, 9.263, 11.688], [2.605, 4.09, 5.536], [10.39, 8.672, 8.439], [2.011, 0.557, 10.934], [8.936, 6.661, 11.674], [8.931, 2.875, 10.351], [8.048, 9.467, 12.87], [8.668, 6.863, 14.636], [1.323, 4.971, 5.91], [8.034, 4.657, 5.633], [4.728, 7.453, 6.057], [4.507, 6.543, 8.51], [7.152, 0.854, 8.757], [3.943, 8.838, 6.353], [2.686, 7.683, 10.09], [4.949, 4.838, 6.358], [9.605, 4.274, 9.675], [9.481, 3.463, 7.457], [6.614, 1.457, 5.56], [8.233, 0.871, 7.538], [0.058, 4.29, 5.171], [7.097, 10.1, 9.75], [1.765, 3.242, 12.57], [3.986, 7.907, 9.164], [1.112, 4.947, 7.538], [1.286, 8.006, 5.891], [10.081, 1.71, 10.479], [3.649, 2.471, 10.327], [4.82, 10.1, 5.926], [6.773, 6.34, 7.324], [8.456, 3.153, 11.89], [10.032, 7.699, 9.645], [9.26, 3.594, 5.84], [5.319, 1.043, 6.416], [2.616, 3.111, 9.255], [3.323, 8.157, 12.672], [3.515, 1.152, 11.244], [9.29, 6.03, 7.521], [9.034, 8.709, 5.812], [0.013, 8.662, 5.163], [8.076, 6.075, 6.44], [2.578, 8.879, 5.502], [1.52, 6.485, 5.413], [8.101, 0.973, 5.915], [6.564, 9.359, 12.196], [2.347, 7.402, 11.633], [9.864, 7.898, 11.225], [0.821, 7.842, 11.924], [3.565, 8.89, 7.932], [4.25, 2.17, 6.02], [4.716, 0.187, 10.789], [8.266, 0.416, 13.543], [6.734, 4.811, 22.913], [2.032, 8.867, 15.463], [4.021, 5.048, 23.013], [4.336, 8.204, 19.487], [4.866, 0.436, 14.676], [0.255, 9.761, 19.614], [6.259, 3.557, 19.499], [4.138, 1.145, 23.053], [8.045, -0.304, 23.055], [2.581, 5.556, 17.68], [8.299, 2.438, 18.189], [9.448, 8.152, 19.237], [2.611, 0.457, 16.328], [6.803, 6.738, 22.227], [1.239, 3.004, 21.444], [5.1, 6.761, 23.446], [10.319, 2.928, 23.032], [3.43, 9.119, 17.99], [5.212, 6.645, 18.589], [1.662, 2.366, 14.308], [6.31, 8.953, 17.313], [3.558, 4.534, 16.036], [8.133, 0.834, 20.692], [9.959, 4.91, 17.29], [9.396, 8.518, 22.848], [8.283, 9.755, 18.472], [3.96, 5.013, 19.149], [8.344, 6.658, 18.606], [9.502, 1.076, 19.142], [7.862, 7.496, 23.62], [8.148, 5.621, 21.082], [9.012, 4.548, 22.607], [5.529, 1.394, 21.62], [2.009, 2.545, 18.234], [2.552, 1.554, 21.971], [4.732, 4.835, 21.198], [0.135, 1.324, 20.933], [2.167, 4.46, 22.45], [2.816, 9.937, 23.212], [8.321, 8.451, 21.138], [6.223, 3.316, 21.465], [0.442, 8.091, 17.714], [3.216, 9.157, 20.909], [2.205, 0.8, 19.122], [10.095, 6.208, 23.093], [4.011, 8.374, 22.682], [1.507, 9.865, 17.83], [4.682, -0.3, 16.454], [4.469, 3.095, 23.528], [5.329, 9.955, 23.173], [7.856, 2.735, 22.511], [6.094, 9.742, 19.495], [3.11, 6.647, 20.137], [9.34, 5.078, 19.295], [0.068, 2.976, 18.942], [9.223, 1.24, 22.39], [4.628, 5.979, 15.037], [0.044, -0.21, 23.0], [3.841, 3.272, 17.804], [6.406, 2.929, 17.48], [6.665, -0.445, 21.547], [0.777, 6.344, 16.707], [2.089, 5.926, 15.216], [2.715, 6.788, 22.908], [1.525, -0.342, 21.479], [8.787, 5.515, 13.682], [1.131, 6.265, 21.701], [5.636, 8.209, 21.28], [5.537, 4.732, 16.944], [10.335, 4.481, 21.07], [0.673, 8.234, 21.816], [2.426, 3.707, 19.899], [3.453, 3.057, 14.836], [3.293, 7.445, 14.502], [9.725, 2.897, 16.57], [7.998, 2.362, 13.686], [6.016, 2.125, 13.471], [1.515, 0.381, 14.196], [1.374, 3.18, 16.352], [8.201, 8.248, 13.93], [9.42, 5.659, 12.462], [4.909, 1.362, 13.665], [3.779, 1.393, 12.822], [10.11, 7.035, 15.305], [7.743, 2.972, 15.793], [5.675, 1.155, 17.332], [10.051, 2.572, 14.602], [4.731, 8.325, 15.593], [0.13, 6.515, 19.804], [5.868, 6.819, 16.547], [7.573, 6.512, 15.756], [2.038, 10.219, 15.213], [0.048, 0.884, 17.344], [6.901, 9.541, 18.402]]}, "run_times": ["melt and quench of 2 cells with the learned potential PET-MAD, 64 runs (166 atoms): 2,030 to 6,661 s each on 4 vCPUs (AMD EPYC, Intel Xeon).", "r²SCAN relaxation, 127 runs (166 atoms): 93 to 760 s each on 16 vCPUs (AMD EPYC, Intel Xeon).", "HSE06 single point, 4 runs (166 atoms): 392 to 608 s each on 16 vCPUs (AMD EPYC)."]}